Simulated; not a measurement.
{"formula": "CaZrPt2Ga2", "space_group": "P-3m1", "property": "Bader charges", "method": {"name": "r²SCAN, with Bader's analysis of the density", "program": "our DFT code", "known_error": "In our tests on over 100 crystals, our DFT code's and VASP's mean charges of an element differed by 0.01 e in the median, and by about 0.3 e at most, in perchlorates, where our DFT code's match a calculation with all the electrons."}, "notes": ["A Bader charge is not an oxidation state: in a salt it's usually smaller, and in an alloy it also counts how the atoms share the space.", "Our own script averages the atoms' charges, and gives any maximum of the density on a bond between two like atoms of a non-metal or metalloid to those atoms.", "Electrons between the atoms, as in an electride, count as an atom's unless the density has a maximum there.", "The values leave out spin–orbit coupling."], "values": {"mean_charges_e": {"Ca": 1.44, "Zr": 1.76, "Pt": -1.67, "Ga": 0.07}, "mean_basin_volumes_Å3": {"Ca": 14.0, "Zr": 13.3, "Pt": 27.6, "Ga": 17.2}}, "structure": {"cell": {"a": 4.4, "c": 6.979}, "sites": [["Ca", "1a", 0, 0, 0], ["Zr", "1b", 0, 0, 0.5], ["Pt", "2d", "1/3", "2/3", 0.3013], ["Ga", "2d", "1/3", "2/3", 0.7127]], "relaxed_in": "r²SCAN", "starting_structure": "a calculated one from the Alexandria database"}, "ground_state": {"method": "r²SCAN", "program": "our DFT code", "energy_above_hull_meV_per_atom": 33, "magnetic_order": "none"}, "run_times": {"this_property": ["Our DFT code, r²SCAN single point with Bader charges (6 atoms, 847 k-points): 19 s on 4 vCPUs (AMD EPYC)."]}}